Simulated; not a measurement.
{"series": "on several surfaces: Ti(NMe₂)₄ binds at X–H and loses NMe₂ as HNMe₂", "what_changes": "the surface", "about": "These values are gathered from the members' own records, and the series may have further members that aren't given here. A pair of members is compared in the methods that have both. The methods disagree on it if two put it in opposite orders, each by more than any stated margin, and it's otherwise too close to tell if one is within that margin. Signs are counted likewise. A percentage is null where the mean size is within the margin. Agreement between methods doesn't show that they're right.", "quantities": [{"quantity": "the barrier from the lowest earlier minimum on the surface to the saddle, in eV", "methods_and_checks": [{"for": ["4H-SiC(0001), with one H on each top Si atom"], "about": "Plane-wave PAW DFT on slabs in VASP 6.6.1, with no zero-point terms. A learned potential proposed the structures, r²SCAN+rVV10 converged them, and any other method is a single point on those. This sort of step hasn't been checked against measurements. Where 17 of our saddles' energies from the gas were set against experiments, mostly for small molecules on silicon and metals, r²SCAN+rVV10 was off by 0.38 eV on average (70% of their mean size), and too low in 16. On the same structures the error was 0.30 eV (55%) in rev-vdW-DF2, 0.28 eV (51%) in RPBE. These checks, and any counts of repeated searches, are from calculations in our DFT code, another code. On our DFT code's structures for 81 cases, VASP's barriers and energies differed from that code's by a mean 0.016 eV in r²SCAN+rVV10 (1.4% of their mean size), by 0.009 eV or less in HSE06-D3(BJ) and RPBE (under 1%), and by 0.031 eV in rev-vdW-DF2 (3%). In the 38 quickest of 64 cases that were repeated whole, r²SCAN+rVV10's values differed by a median 0.013 eV (1%). But three of those searches ended with another path or site, and had values up to fourfold, or 1.5 eV, apart. RPBE has no dispersion term, so can put a state that dispersion binds, as it does a large adsorbed molecule, far too high. The methods' agreement is therefore also counted without it. A value “on a cluster” is a hybrid's on the slab, corrected to the named method on a cluster that is cut from it, and so isn't independent of that hybrid's."}, {"for": ["AlN(10-10), with one NH₂ on each top Al and one H on each top N", "GaN(10-10), with one NH₂ on each top Ga and one H on each top N", "hydroxylated MgO(111), with 13.1 bridging OH per nm²", "hydroxylated monoclinic ZrO₂(001), with 7.5 bridging OH per nm²"], "about": "Plane-wave PAW DFT on slabs in VASP 6.6.1, with no zero-point terms. A learned potential proposed the structures, r²SCAN+rVV10 converged them, and any other method is a single point on those. This sort of step missed our check against measurements. Against 4 measured apparent activation energies, of silanes with silica's OH and of water with Al–CH₃, with zero-point terms added, r²SCAN+rVV10 was off by 0.27 eV on average (31% of their mean size), and too low in 2. On the same structures the error was 0.26 eV (30%) in HSE06-D3(BJ), 0.28 eV (33%) in rev-vdW-DF2, 0.48 eV (56%) in RPBE. Of 5 differences over 0.3 eV between those cases, r²SCAN+rVV10 had the right sign in 3, and was off by 0.45 eV (55%) on average. One reference was measured in supercritical CO₂, and one is our slope through two measured rates. No barrier of a metal precursor, or on a nitride, was checked. As a rough test of energies, one molecule's ligand exchanges in r²SCAN+rVV10 released this share of a whole cycle's measured heat, which includes the film's condensation: 72% for Al₂O₃. These checks, and any counts of repeated searches, are from calculations in our DFT code, another code. On our DFT code's structures for 81 cases, VASP's barriers and energies differed from that code's by a mean 0.016 eV in r²SCAN+rVV10 (1.4% of their mean size), by 0.009 eV or less in HSE06-D3(BJ) and RPBE (under 1%), and by 0.031 eV in rev-vdW-DF2 (3%). In the 38 quickest of 64 cases that were repeated whole, r²SCAN+rVV10's values differed by a median 0.013 eV (1%). But three of those searches ended with another path or site, and had values up to fourfold, or 1.5 eV, apart. RPBE has no dispersion term, so can put a state that dispersion binds, as it does a large adsorbed molecule, far too high. The methods' agreement is therefore also counted without it."}, {"for": ["Si(100)-(2×1), with one NH₂ and one H on each dimer, and every NH₂ on the same side of the row", "Si(100)-(2×1), with one OH and one H on each dimer, and every OH on the same side of the row", "Si(111), with one OH on each top Si atom", "amorphous Si₃N₄ with 4.3 NH₂ and 4.3 NH per nm²", "β-Si₃N₄(10-10) with 4.5 NH₂ and 4.5 NH per nm²"], "about": "Plane-wave PAW DFT on slabs in VASP 6.6.1, with no zero-point terms. A learned potential proposed the structures, r²SCAN+rVV10 converged them, and any other method is a single point on those. This sort of step missed our check against measurements. Against 4 measured apparent activation energies, of silanes with silica's OH and of water with Al–CH₃, with zero-point terms added, r²SCAN+rVV10 was off by 0.27 eV on average (31% of their mean size), and too low in 2. On the same structures the error was 0.26 eV (30%) in HSE06-D3(BJ), 0.28 eV (33%) in rev-vdW-DF2, 0.48 eV (56%) in RPBE. Of 5 differences over 0.3 eV between those cases, r²SCAN+rVV10 had the right sign in 3, and was off by 0.45 eV (55%) on average. One reference was measured in supercritical CO₂, and one is our slope through two measured rates. No barrier of a metal precursor, or on a nitride, was checked. As a rough test of energies, one molecule's ligand exchanges in r²SCAN+rVV10 released this share of a whole cycle's measured heat, which includes the film's condensation: 72% for Al₂O₃. These checks, and any counts of repeated searches, are from calculations in our DFT code, another code. On our DFT code's structures for 81 cases, VASP's barriers and energies differed from that code's by a mean 0.016 eV in r²SCAN+rVV10 (1.4% of their mean size), by 0.009 eV or less in HSE06-D3(BJ) and RPBE (under 1%), and by 0.031 eV in rev-vdW-DF2 (3%). In the 38 quickest of 64 cases that were repeated whole, r²SCAN+rVV10's values differed by a median 0.013 eV (1%). But three of those searches ended with another path or site, and had values up to fourfold, or 1.5 eV, apart. RPBE has no dispersion term, so can put a state that dispersion binds, as it does a large adsorbed molecule, far too high. The methods' agreement is therefore also counted without it. A value “on a cluster” is a hybrid's on the slab, corrected to the named method on a cluster that is cut from it, and so isn't independent of that hybrid's."}, {"for": ["Si(110), with one H on each top Si atom", "Si(111), with one H on each top Si atom"], "about": "Plane-wave PAW DFT on slabs in VASP 6.6.1, with no zero-point terms. A learned potential proposed the structures, r²SCAN+rVV10 converged them, and any other method is a single point on those. This sort of step hasn't been checked against measurements. Where 17 of our saddles' energies from the gas were set against experiments, mostly for small molecules on silicon and metals, r²SCAN+rVV10 was off by 0.38 eV on average (70% of their mean size), and too low in 16. On the same structures the error was 0.30 eV (55%) in rev-vdW-DF2, 0.28 eV (51%) in RPBE. These checks, and any counts of repeated searches, are from calculations in our DFT code, another code. On our DFT code's structures for 81 cases, VASP's barriers and energies differed from that code's by a mean 0.016 eV in r²SCAN+rVV10 (1.4% of their mean size), by 0.009 eV or less in HSE06-D3(BJ) and RPBE (under 1%), and by 0.031 eV in rev-vdW-DF2 (3%). In the 38 quickest of 64 cases that were repeated whole, r²SCAN+rVV10's values differed by a median 0.013 eV (1%). But three of those searches ended with another path or site, and had values up to fourfold, or 1.5 eV, apart. RPBE has no dispersion term, so can put a state that dispersion binds, as it does a large adsorbed molecule, far too high. The methods' agreement is therefore also counted without it."}], "members": [{"member": "4H-SiC(0001), with one H on each top Si atom", "note": "Its own record lists a doubt. Its saddle is very loose, or another motion's.", "r²SCAN+rVV10": 1.91, "HSE06-D3(BJ)": 1.87, "rev-vdW-DF2": 1.88, "RPBE": 2.83, "ωB97M-V on a cluster": 2.03}, {"member": "AlN(10-10), with one NH₂ on each top Al and one H on each top N", "note": "Its own record lists a doubt. Its largest rise ends at a product far above its lowest.", "r²SCAN+rVV10": 0.56, "HSE06-D3(BJ)": 0.61, "rev-vdW-DF2": 0.6, "RPBE": 1.31}, {"member": "GaN(10-10), with one NH₂ on each top Ga and one H on each top N", "note": "Its own record lists a doubt.", "r²SCAN+rVV10": 0.79, "HSE06-D3(BJ)": 0.79, "rev-vdW-DF2": 0.82, "RPBE": 1.07}, {"member": "Si(100)-(2×1), with one NH₂ and one H on each dimer, and every NH₂ on the same side of the row", "r²SCAN+rVV10": 0.58, "HSE06-D3(BJ)": 0.6, "rev-vdW-DF2": 0.6, "RPBE": 1.25, "ωB97M-V on a cluster": 0.68}, {"member": "Si(100)-(2×1), with one OH and one H on each dimer, and every OH on the same side of the row", "r²SCAN+rVV10": 0.0, "HSE06-D3(BJ)": 0.0, "rev-vdW-DF2": 0.0, "RPBE": 0.01, "ωB97M-V on a cluster": 0.02}, {"member": "Si(110), with one H on each top Si atom", "note": "No path was found."}, {"member": "Si(111), with one H on each top Si atom", "note": "No path was found."}, {"member": "Si(111), with one OH on each top Si atom", "note": "Its own record lists a doubt. Its barrier is out of a deeper well, in which a bond has already changed. Its saddle is very loose, or another motion's.", "r²SCAN+rVV10": 0.09, "HSE06-D3(BJ)": 0.09, "rev-vdW-DF2": 0.1, "RPBE": 0.25, "ωB97M-V on a cluster": 0.07}, {"member": "amorphous Si₃N₄ with 4.3 NH₂ and 4.3 NH per nm²", "note": "It lies at whichever site of one amorphous patch its own search chose, so a difference from another member can be that of their sites.", "r²SCAN+rVV10": 0.5, "HSE06-D3(BJ)": 0.57, "rev-vdW-DF2": 0.52, "RPBE": 1.27, "ωB97M-V on a cluster": 0.67}, {"member": "hydroxylated MgO(111), with 13.1 bridging OH per nm²", "note": "Its own record lists a doubt.", "r²SCAN+rVV10": 0.85, "HSE06-D3(BJ)": 0.89, "rev-vdW-DF2": 0.85, "RPBE": 1.92}, {"member": "hydroxylated monoclinic ZrO₂(001), with 7.5 bridging OH per nm²", "note": "A path with no barrier was found."}, {"member": "β-Si₃N₄(10-10) with 4.5 NH₂ and 4.5 NH per nm²", "note": "Its own record lists a doubt.", "r²SCAN+rVV10": 0.75, "HSE06-D3(BJ)": 0.81, "rev-vdW-DF2": 0.79, "RPBE": 1.58, "ωB97M-V on a cluster": 0.8}], "agreement": {"margin": 0.03, "all methods but RPBE and ωB97M-V on a cluster": {"on_each_member's_sign": {"agree": 8, "disagree": 0, "too_close_to_tell": 1}, "on_each_pair's_order": {"agree": 32, "disagree": 0, "too_close_to_tell": 4}}, "all methods": {"on_each_member's_sign": {"agree": 8, "disagree": 0, "too_close_to_tell": 1}, "on_each_pair's_order": {"agree": 29, "disagree": 4, "too_close_to_tell": 3}}, "HSE06-D3(BJ) against r²SCAN+rVV10": {"on_each_member's_sign": {"agree": 8, "disagree": 0, "too_close_to_tell": 1}, "on_each_pair's_order": {"agree": 33, "disagree": 0, "too_close_to_tell": 3}, "mean_difference": 0.0222, "mean_absolute_difference_as_percent_of_the_mean_size": 4.6, "mean_absolute_difference_in_changes_between_members_as_percent_of_their_mean_size": 7.1}, "rev-vdW-DF2 against r²SCAN+rVV10": {"on_each_member's_sign": {"agree": 8, "disagree": 0, "too_close_to_tell": 1}, "on_each_pair's_order": {"agree": 33, "disagree": 0, "too_close_to_tell": 3}, "mean_difference": 0.0144, "mean_absolute_difference_as_percent_of_the_mean_size": 3.2, "mean_absolute_difference_in_changes_between_members_as_percent_of_their_mean_size": 4.4}, "RPBE against r²SCAN+rVV10": {"on_each_member's_sign": {"agree": 8, "disagree": 0, "too_close_to_tell": 1}, "on_each_pair's_order": {"agree": 30, "disagree": 4, "too_close_to_tell": 2}, "mean_difference": 0.607, "mean_absolute_difference_as_percent_of_the_mean_size": 90.5, "mean_absolute_difference_in_changes_between_members_as_percent_of_their_mean_size": 72.2}, "ωB97M-V on a cluster against r²SCAN+rVV10": {"on_each_member's_sign": {"agree": 5, "disagree": 0, "too_close_to_tell": 1}, "on_each_pair's_order": {"agree": 14, "disagree": 0, "too_close_to_tell": 1}, "mean_difference": 0.0733, "mean_absolute_difference_as_percent_of_the_mean_size": 12.5, "mean_absolute_difference_in_changes_between_members_as_percent_of_their_mean_size": 11.2}}}, {"quantity": "the largest rise on the whole way from the reactants to the products, any desorption included, in eV", "methods_and_checks": [{"for": ["4H-SiC(0001), with one H on each top Si atom"], "about": "Plane-wave PAW DFT on slabs in VASP 6.6.1, with no zero-point terms. A learned potential proposed the structures, r²SCAN+rVV10 converged them, and any other method is a single point on those. This sort of step hasn't been checked against measurements. Where 17 of our saddles' energies from the gas were set against experiments, mostly for small molecules on silicon and metals, r²SCAN+rVV10 was off by 0.38 eV on average (70% of their mean size), and too low in 16. On the same structures the error was 0.30 eV (55%) in rev-vdW-DF2, 0.28 eV (51%) in RPBE. These checks, and any counts of repeated searches, are from calculations in our DFT code, another code. On our DFT code's structures for 81 cases, VASP's barriers and energies differed from that code's by a mean 0.016 eV in r²SCAN+rVV10 (1.4% of their mean size), by 0.009 eV or less in HSE06-D3(BJ) and RPBE (under 1%), and by 0.031 eV in rev-vdW-DF2 (3%). In the 38 quickest of 64 cases that were repeated whole, r²SCAN+rVV10's values differed by a median 0.013 eV (1%). But three of those searches ended with another path or site, and had values up to fourfold, or 1.5 eV, apart. RPBE has no dispersion term, so can put a state that dispersion binds, as it does a large adsorbed molecule, far too high. The methods' agreement is therefore also counted without it. A value “on a cluster” is a hybrid's on the slab, corrected to the named method on a cluster that is cut from it, and so isn't independent of that hybrid's."}, {"for": ["AlN(10-10), with one NH₂ on each top Al and one H on each top N", "GaN(10-10), with one NH₂ on each top Ga and one H on each top N", "hydroxylated MgO(111), with 13.1 bridging OH per nm²", "hydroxylated monoclinic ZrO₂(001), with 7.5 bridging OH per nm²"], "about": "Plane-wave PAW DFT on slabs in VASP 6.6.1, with no zero-point terms. A learned potential proposed the structures, r²SCAN+rVV10 converged them, and any other method is a single point on those. This sort of step missed our check against measurements. Against 4 measured apparent activation energies, of silanes with silica's OH and of water with Al–CH₃, with zero-point terms added, r²SCAN+rVV10 was off by 0.27 eV on average (31% of their mean size), and too low in 2. On the same structures the error was 0.26 eV (30%) in HSE06-D3(BJ), 0.28 eV (33%) in rev-vdW-DF2, 0.48 eV (56%) in RPBE. Of 5 differences over 0.3 eV between those cases, r²SCAN+rVV10 had the right sign in 3, and was off by 0.45 eV (55%) on average. One reference was measured in supercritical CO₂, and one is our slope through two measured rates. No barrier of a metal precursor, or on a nitride, was checked. As a rough test of energies, one molecule's ligand exchanges in r²SCAN+rVV10 released this share of a whole cycle's measured heat, which includes the film's condensation: 72% for Al₂O₃. These checks, and any counts of repeated searches, are from calculations in our DFT code, another code. On our DFT code's structures for 81 cases, VASP's barriers and energies differed from that code's by a mean 0.016 eV in r²SCAN+rVV10 (1.4% of their mean size), by 0.009 eV or less in HSE06-D3(BJ) and RPBE (under 1%), and by 0.031 eV in rev-vdW-DF2 (3%). In the 38 quickest of 64 cases that were repeated whole, r²SCAN+rVV10's values differed by a median 0.013 eV (1%). But three of those searches ended with another path or site, and had values up to fourfold, or 1.5 eV, apart. RPBE has no dispersion term, so can put a state that dispersion binds, as it does a large adsorbed molecule, far too high. The methods' agreement is therefore also counted without it."}, {"for": ["Si(100)-(2×1), with one NH₂ and one H on each dimer, and every NH₂ on the same side of the row", "Si(100)-(2×1), with one OH and one H on each dimer, and every OH on the same side of the row", "Si(111), with one OH on each top Si atom", "amorphous Si₃N₄ with 4.3 NH₂ and 4.3 NH per nm²", "β-Si₃N₄(10-10) with 4.5 NH₂ and 4.5 NH per nm²"], "about": "Plane-wave PAW DFT on slabs in VASP 6.6.1, with no zero-point terms. A learned potential proposed the structures, r²SCAN+rVV10 converged them, and any other method is a single point on those. This sort of step missed our check against measurements. Against 4 measured apparent activation energies, of silanes with silica's OH and of water with Al–CH₃, with zero-point terms added, r²SCAN+rVV10 was off by 0.27 eV on average (31% of their mean size), and too low in 2. On the same structures the error was 0.26 eV (30%) in HSE06-D3(BJ), 0.28 eV (33%) in rev-vdW-DF2, 0.48 eV (56%) in RPBE. Of 5 differences over 0.3 eV between those cases, r²SCAN+rVV10 had the right sign in 3, and was off by 0.45 eV (55%) on average. One reference was measured in supercritical CO₂, and one is our slope through two measured rates. No barrier of a metal precursor, or on a nitride, was checked. As a rough test of energies, one molecule's ligand exchanges in r²SCAN+rVV10 released this share of a whole cycle's measured heat, which includes the film's condensation: 72% for Al₂O₃. These checks, and any counts of repeated searches, are from calculations in our DFT code, another code. On our DFT code's structures for 81 cases, VASP's barriers and energies differed from that code's by a mean 0.016 eV in r²SCAN+rVV10 (1.4% of their mean size), by 0.009 eV or less in HSE06-D3(BJ) and RPBE (under 1%), and by 0.031 eV in rev-vdW-DF2 (3%). In the 38 quickest of 64 cases that were repeated whole, r²SCAN+rVV10's values differed by a median 0.013 eV (1%). But three of those searches ended with another path or site, and had values up to fourfold, or 1.5 eV, apart. RPBE has no dispersion term, so can put a state that dispersion binds, as it does a large adsorbed molecule, far too high. The methods' agreement is therefore also counted without it. A value “on a cluster” is a hybrid's on the slab, corrected to the named method on a cluster that is cut from it, and so isn't independent of that hybrid's."}, {"for": ["Si(110), with one H on each top Si atom", "Si(111), with one H on each top Si atom"], "about": "Plane-wave PAW DFT on slabs in VASP 6.6.1, with no zero-point terms. A learned potential proposed the structures, r²SCAN+rVV10 converged them, and any other method is a single point on those. This sort of step hasn't been checked against measurements. Where 17 of our saddles' energies from the gas were set against experiments, mostly for small molecules on silicon and metals, r²SCAN+rVV10 was off by 0.38 eV on average (70% of their mean size), and too low in 16. On the same structures the error was 0.30 eV (55%) in rev-vdW-DF2, 0.28 eV (51%) in RPBE. These checks, and any counts of repeated searches, are from calculations in our DFT code, another code. On our DFT code's structures for 81 cases, VASP's barriers and energies differed from that code's by a mean 0.016 eV in r²SCAN+rVV10 (1.4% of their mean size), by 0.009 eV or less in HSE06-D3(BJ) and RPBE (under 1%), and by 0.031 eV in rev-vdW-DF2 (3%). In the 38 quickest of 64 cases that were repeated whole, r²SCAN+rVV10's values differed by a median 0.013 eV (1%). But three of those searches ended with another path or site, and had values up to fourfold, or 1.5 eV, apart. RPBE has no dispersion term, so can put a state that dispersion binds, as it does a large adsorbed molecule, far too high. The methods' agreement is therefore also counted without it."}], "members": [{"member": "4H-SiC(0001), with one H on each top Si atom", "note": "Its own record lists a doubt. Its saddle is very loose, or another motion's.", "r²SCAN+rVV10": 1.91, "HSE06-D3(BJ)": 1.87, "rev-vdW-DF2": 1.88, "RPBE": 3.12, "ωB97M-V on a cluster": 2.03}, {"member": "AlN(10-10), with one NH₂ on each top Al and one H on each top N", "note": "Its own record lists a doubt. Its largest rise ends at a product far above its lowest.", "r²SCAN+rVV10": 1.39, "HSE06-D3(BJ)": 1.3, "rev-vdW-DF2": 1.35, "RPBE": 1.95}, {"member": "GaN(10-10), with one NH₂ on each top Ga and one H on each top N", "note": "Its own record lists a doubt.", "r²SCAN+rVV10": 0.79, "HSE06-D3(BJ)": 0.79, "rev-vdW-DF2": 0.82, "RPBE": 2.44}, {"member": "Si(100)-(2×1), with one NH₂ and one H on each dimer, and every NH₂ on the same side of the row", "r²SCAN+rVV10": 0.58, "HSE06-D3(BJ)": 0.6, "rev-vdW-DF2": 0.6, "RPBE": 1.79, "ωB97M-V on a cluster": 0.68}, {"member": "Si(100)-(2×1), with one OH and one H on each dimer, and every OH on the same side of the row", "r²SCAN+rVV10": 0.66, "HSE06-D3(BJ)": 0.49, "rev-vdW-DF2": 0.59, "RPBE": 0.97, "ωB97M-V on a cluster": 0.55}, {"member": "Si(110), with one H on each top Si atom", "note": "No path was found."}, {"member": "Si(111), with one H on each top Si atom", "note": "No path was found."}, {"member": "Si(111), with one OH on each top Si atom", "note": "Its own record lists a doubt. Its barrier is out of a deeper well, in which a bond has already changed.", "r²SCAN+rVV10": 0.57, "HSE06-D3(BJ)": 0.37, "rev-vdW-DF2": 0.49, "RPBE": 0.74, "ωB97M-V on a cluster": 0.46}, {"member": "amorphous Si₃N₄ with 4.3 NH₂ and 4.3 NH per nm²", "note": "It lies at whichever site of one amorphous patch its own search chose, so a difference from another member can be that of their sites.", "r²SCAN+rVV10": 0.5, "HSE06-D3(BJ)": 0.57, "rev-vdW-DF2": 0.52, "RPBE": 1.75, "ωB97M-V on a cluster": 0.67}, {"member": "hydroxylated MgO(111), with 13.1 bridging OH per nm²", "note": "Its own record lists a doubt.", "r²SCAN+rVV10": 0.85, "HSE06-D3(BJ)": 0.89, "rev-vdW-DF2": 0.85, "RPBE": 2.58}, {"member": "hydroxylated monoclinic ZrO₂(001), with 7.5 bridging OH per nm²", "note": "A path with no barrier was found. The rise from the adsorbed complex is unknown."}, {"member": "β-Si₃N₄(10-10) with 4.5 NH₂ and 4.5 NH per nm²", "note": "Its own record lists a doubt.", "r²SCAN+rVV10": 0.75, "HSE06-D3(BJ)": 0.81, "rev-vdW-DF2": 0.79, "RPBE": 2.08, "ωB97M-V on a cluster": 0.8}], "agreement": {"margin": 0.03, "all methods but RPBE and ωB97M-V on a cluster": {"on_each_member's_sign": {"agree": 9, "disagree": 0}, "on_each_pair's_order": {"agree": 29, "disagree": 3, "too_close_to_tell": 4}}, "all methods": {"on_each_member's_sign": {"agree": 9, "disagree": 0}, "on_each_pair's_order": {"agree": 26, "disagree": 6, "too_close_to_tell": 4}}, "HSE06-D3(BJ) against r²SCAN+rVV10": {"on_each_member's_sign": {"agree": 9, "disagree": 0}, "on_each_pair's_order": {"agree": 30, "disagree": 3, "too_close_to_tell": 3}, "mean_difference": -0.0344, "mean_absolute_difference_as_percent_of_the_mean_size": 8.6, "mean_absolute_difference_in_changes_between_members_as_percent_of_their_mean_size": 23.8}, "rev-vdW-DF2 against r²SCAN+rVV10": {"on_each_member's_sign": {"agree": 9, "disagree": 0}, "on_each_pair's_order": {"agree": 31, "disagree": 0, "too_close_to_tell": 5}, "mean_difference": -0.0122, "mean_absolute_difference_as_percent_of_the_mean_size": 4.1, "mean_absolute_difference_in_changes_between_members_as_percent_of_their_mean_size": 10.8}, "RPBE against r²SCAN+rVV10": {"on_each_member's_sign": {"agree": 9, "disagree": 0}, "on_each_pair's_order": {"agree": 29, "disagree": 6, "too_close_to_tell": 1}, "mean_difference": 1.05, "mean_absolute_difference_as_percent_of_the_mean_size": 117.8, "mean_absolute_difference_in_changes_between_members_as_percent_of_their_mean_size": 135.0}, "ωB97M-V on a cluster against r²SCAN+rVV10": {"on_each_member's_sign": {"agree": 6, "disagree": 0}, "on_each_pair's_order": {"agree": 10, "disagree": 3, "too_close_to_tell": 2}, "mean_difference": 0.0367, "mean_absolute_difference_as_percent_of_the_mean_size": 13.3, "mean_absolute_difference_in_changes_between_members_as_percent_of_their_mean_size": 27.9}}}, {"quantity": "the saddle's energy from the gas, in eV", "methods_and_checks": [{"for": ["4H-SiC(0001), with one H on each top Si atom"], "about": "Plane-wave PAW DFT on slabs in VASP 6.6.1, with no zero-point terms. A learned potential proposed the structures, r²SCAN+rVV10 converged them, and any other method is a single point on those. This sort of step hasn't been checked against measurements. Where 17 of our saddles' energies from the gas were set against experiments, mostly for small molecules on silicon and metals, r²SCAN+rVV10 was off by 0.38 eV on average (70% of their mean size), and too low in 16. On the same structures the error was 0.30 eV (55%) in rev-vdW-DF2, 0.28 eV (51%) in RPBE. These checks, and any counts of repeated searches, are from calculations in our DFT code, another code. On our DFT code's structures for 81 cases, VASP's barriers and energies differed from that code's by a mean 0.016 eV in r²SCAN+rVV10 (1.4% of their mean size), by 0.009 eV or less in HSE06-D3(BJ) and RPBE (under 1%), and by 0.031 eV in rev-vdW-DF2 (3%). In the 38 quickest of 64 cases that were repeated whole, r²SCAN+rVV10's values differed by a median 0.013 eV (1%). But three of those searches ended with another path or site, and had values up to fourfold, or 1.5 eV, apart. RPBE has no dispersion term, so can put a state that dispersion binds, as it does a large adsorbed molecule, far too high. The methods' agreement is therefore also counted without it. A value “on a cluster” is a hybrid's on the slab, corrected to the named method on a cluster that is cut from it, and so isn't independent of that hybrid's."}, {"for": ["AlN(10-10), with one NH₂ on each top Al and one H on each top N", "GaN(10-10), with one NH₂ on each top Ga and one H on each top N", "hydroxylated MgO(111), with 13.1 bridging OH per nm²", "hydroxylated monoclinic ZrO₂(001), with 7.5 bridging OH per nm²"], "about": "Plane-wave PAW DFT on slabs in VASP 6.6.1, with no zero-point terms. A learned potential proposed the structures, r²SCAN+rVV10 converged them, and any other method is a single point on those. This sort of step missed our check against measurements. Against 4 measured apparent activation energies, of silanes with silica's OH and of water with Al–CH₃, with zero-point terms added, r²SCAN+rVV10 was off by 0.27 eV on average (31% of their mean size), and too low in 2. On the same structures the error was 0.26 eV (30%) in HSE06-D3(BJ), 0.28 eV (33%) in rev-vdW-DF2, 0.48 eV (56%) in RPBE. Of 5 differences over 0.3 eV between those cases, r²SCAN+rVV10 had the right sign in 3, and was off by 0.45 eV (55%) on average. One reference was measured in supercritical CO₂, and one is our slope through two measured rates. No barrier of a metal precursor, or on a nitride, was checked. As a rough test of energies, one molecule's ligand exchanges in r²SCAN+rVV10 released this share of a whole cycle's measured heat, which includes the film's condensation: 72% for Al₂O₃. These checks, and any counts of repeated searches, are from calculations in our DFT code, another code. On our DFT code's structures for 81 cases, VASP's barriers and energies differed from that code's by a mean 0.016 eV in r²SCAN+rVV10 (1.4% of their mean size), by 0.009 eV or less in HSE06-D3(BJ) and RPBE (under 1%), and by 0.031 eV in rev-vdW-DF2 (3%). In the 38 quickest of 64 cases that were repeated whole, r²SCAN+rVV10's values differed by a median 0.013 eV (1%). But three of those searches ended with another path or site, and had values up to fourfold, or 1.5 eV, apart. RPBE has no dispersion term, so can put a state that dispersion binds, as it does a large adsorbed molecule, far too high. The methods' agreement is therefore also counted without it."}, {"for": ["Si(100)-(2×1), with one NH₂ and one H on each dimer, and every NH₂ on the same side of the row", "Si(100)-(2×1), with one OH and one H on each dimer, and every OH on the same side of the row", "Si(111), with one OH on each top Si atom", "amorphous Si₃N₄ with 4.3 NH₂ and 4.3 NH per nm²", "β-Si₃N₄(10-10) with 4.5 NH₂ and 4.5 NH per nm²"], "about": "Plane-wave PAW DFT on slabs in VASP 6.6.1, with no zero-point terms. A learned potential proposed the structures, r²SCAN+rVV10 converged them, and any other method is a single point on those. This sort of step missed our check against measurements. Against 4 measured apparent activation energies, of silanes with silica's OH and of water with Al–CH₃, with zero-point terms added, r²SCAN+rVV10 was off by 0.27 eV on average (31% of their mean size), and too low in 2. On the same structures the error was 0.26 eV (30%) in HSE06-D3(BJ), 0.28 eV (33%) in rev-vdW-DF2, 0.48 eV (56%) in RPBE. Of 5 differences over 0.3 eV between those cases, r²SCAN+rVV10 had the right sign in 3, and was off by 0.45 eV (55%) on average. One reference was measured in supercritical CO₂, and one is our slope through two measured rates. No barrier of a metal precursor, or on a nitride, was checked. As a rough test of energies, one molecule's ligand exchanges in r²SCAN+rVV10 released this share of a whole cycle's measured heat, which includes the film's condensation: 72% for Al₂O₃. These checks, and any counts of repeated searches, are from calculations in our DFT code, another code. On our DFT code's structures for 81 cases, VASP's barriers and energies differed from that code's by a mean 0.016 eV in r²SCAN+rVV10 (1.4% of their mean size), by 0.009 eV or less in HSE06-D3(BJ) and RPBE (under 1%), and by 0.031 eV in rev-vdW-DF2 (3%). In the 38 quickest of 64 cases that were repeated whole, r²SCAN+rVV10's values differed by a median 0.013 eV (1%). But three of those searches ended with another path or site, and had values up to fourfold, or 1.5 eV, apart. RPBE has no dispersion term, so can put a state that dispersion binds, as it does a large adsorbed molecule, far too high. The methods' agreement is therefore also counted without it. A value “on a cluster” is a hybrid's on the slab, corrected to the named method on a cluster that is cut from it, and so isn't independent of that hybrid's."}, {"for": ["Si(110), with one H on each top Si atom", "Si(111), with one H on each top Si atom"], "about": "Plane-wave PAW DFT on slabs in VASP 6.6.1, with no zero-point terms. A learned potential proposed the structures, r²SCAN+rVV10 converged them, and any other method is a single point on those. This sort of step hasn't been checked against measurements. Where 17 of our saddles' energies from the gas were set against experiments, mostly for small molecules on silicon and metals, r²SCAN+rVV10 was off by 0.38 eV on average (70% of their mean size), and too low in 16. On the same structures the error was 0.30 eV (55%) in rev-vdW-DF2, 0.28 eV (51%) in RPBE. These checks, and any counts of repeated searches, are from calculations in our DFT code, another code. On our DFT code's structures for 81 cases, VASP's barriers and energies differed from that code's by a mean 0.016 eV in r²SCAN+rVV10 (1.4% of their mean size), by 0.009 eV or less in HSE06-D3(BJ) and RPBE (under 1%), and by 0.031 eV in rev-vdW-DF2 (3%). In the 38 quickest of 64 cases that were repeated whole, r²SCAN+rVV10's values differed by a median 0.013 eV (1%). But three of those searches ended with another path or site, and had values up to fourfold, or 1.5 eV, apart. RPBE has no dispersion term, so can put a state that dispersion binds, as it does a large adsorbed molecule, far too high. The methods' agreement is therefore also counted without it."}], "members": [{"member": "4H-SiC(0001), with one H on each top Si atom", "note": "Its own record lists a doubt. Its saddle is very loose, or another motion's.", "r²SCAN+rVV10": 1.35, "HSE06-D3(BJ)": 1.1, "rev-vdW-DF2": 1.31, "RPBE": 3.12, "ωB97M-V on a cluster": 1.28}, {"member": "AlN(10-10), with one NH₂ on each top Al and one H on each top N", "note": "Its own record lists a doubt. Its largest rise ends at a product far above its lowest.", "r²SCAN+rVV10": -0.34, "HSE06-D3(BJ)": -0.36, "rev-vdW-DF2": -0.16, "RPBE": 1.95}, {"member": "GaN(10-10), with one NH₂ on each top Ga and one H on each top N", "note": "Its own record lists a doubt.", "r²SCAN+rVV10": -0.12, "HSE06-D3(BJ)": -0.11, "rev-vdW-DF2": 0.17, "RPBE": 2.44}, {"member": "Si(100)-(2×1), with one NH₂ and one H on each dimer, and every NH₂ on the same side of the row", "r²SCAN+rVV10": -0.14, "HSE06-D3(BJ)": -0.14, "rev-vdW-DF2": -0.06, "RPBE": 1.79, "ωB97M-V on a cluster": -0.05}, {"member": "Si(100)-(2×1), with one OH and one H on each dimer, and every OH on the same side of the row", "r²SCAN+rVV10": -1.01, "HSE06-D3(BJ)": -0.94, "rev-vdW-DF2": -0.92, "RPBE": 0.97, "ωB97M-V on a cluster": -0.93}, {"member": "Si(110), with one H on each top Si atom", "note": "No path was found."}, {"member": "Si(111), with one H on each top Si atom", "note": "No path was found."}, {"member": "Si(111), with one OH on each top Si atom", "note": "Its own record lists a doubt. Its barrier is out of a deeper well, in which a bond has already changed.", "r²SCAN+rVV10": -0.84, "HSE06-D3(BJ)": -0.77, "rev-vdW-DF2": -0.79, "RPBE": 0.74, "ωB97M-V on a cluster": -0.72}, {"member": "amorphous Si₃N₄ with 4.3 NH₂ and 4.3 NH per nm²", "note": "It lies at whichever site of one amorphous patch its own search chose, so a difference from another member can be that of their sites.", "r²SCAN+rVV10": -0.45, "HSE06-D3(BJ)": -0.51, "rev-vdW-DF2": -0.34, "RPBE": 1.75, "ωB97M-V on a cluster": -0.4}, {"member": "hydroxylated MgO(111), with 13.1 bridging OH per nm²", "note": "Its own record lists a doubt.", "r²SCAN+rVV10": 0.0, "HSE06-D3(BJ)": -0.21, "rev-vdW-DF2": 0.13, "RPBE": 2.58}, {"member": "hydroxylated monoclinic ZrO₂(001), with 7.5 bridging OH per nm²", "note": "A path with no barrier was found."}, {"member": "β-Si₃N₄(10-10) with 4.5 NH₂ and 4.5 NH per nm²", "note": "Its own record lists a doubt.", "r²SCAN+rVV10": -0.14, "HSE06-D3(BJ)": -0.15, "rev-vdW-DF2": 0.0, "RPBE": 2.08, "ωB97M-V on a cluster": -0.15}], "agreement": {"margin": 0.03, "all methods but RPBE and ωB97M-V on a cluster": {"on_each_member's_sign": {"agree": 6, "disagree": 2, "too_close_to_tell": 1}, "on_each_pair's_order": {"agree": 30, "disagree": 3, "too_close_to_tell": 3}}, "all methods": {"on_each_member's_sign": {"agree": 1, "disagree": 8}, "on_each_pair's_order": {"agree": 28, "disagree": 6, "too_close_to_tell": 2}}, "HSE06-D3(BJ) against r²SCAN+rVV10": {"on_each_member's_sign": {"agree": 8, "disagree": 0, "too_close_to_tell": 1}, "on_each_pair's_order": {"agree": 30, "disagree": 3, "too_close_to_tell": 3}, "mean_difference": -0.0444, "mean_absolute_difference_as_percent_of_the_mean_size": 15.9, "mean_absolute_difference_in_changes_between_members_as_percent_of_their_mean_size": 17.8}, "rev-vdW-DF2 against r²SCAN+rVV10": {"on_each_member's_sign": {"agree": 6, "disagree": 1, "too_close_to_tell": 2}, "on_each_pair's_order": {"agree": 32, "disagree": 1, "too_close_to_tell": 3}, "mean_difference": 0.114, "mean_absolute_difference_as_percent_of_the_mean_size": 25.3, "mean_absolute_difference_in_changes_between_members_as_percent_of_their_mean_size": 14.6}, "RPBE against r²SCAN+rVV10": {"on_each_member's_sign": {"agree": 1, "disagree": 7, "too_close_to_tell": 1}, "on_each_pair's_order": {"agree": 31, "disagree": 2, "too_close_to_tell": 3}, "mean_difference": 2.12, "mean_absolute_difference_as_percent_of_the_mean_size": 435.3, "mean_absolute_difference_in_changes_between_members_as_percent_of_their_mean_size": 57.2}, "ωB97M-V on a cluster against r²SCAN+rVV10": {"on_each_member's_sign": {"agree": 6, "disagree": 0}, "on_each_pair's_order": {"agree": 14, "disagree": 0, "too_close_to_tell": 1}, "mean_difference": 0.0433, "mean_absolute_difference_as_percent_of_the_mean_size": 10.7, "mean_absolute_difference_in_changes_between_members_as_percent_of_their_mean_size": 9.0}}}, {"quantity": "the adsorption energy, in eV", "methods_and_checks": [{"for": ["4H-SiC(0001), with one H on each top Si atom"], "about": "Plane-wave PAW DFT on slabs in VASP 6.6.1, with no zero-point terms. A learned potential proposed the structures, r²SCAN+rVV10 converged them, and any other method is a single point on those. This sort of step hasn't been checked against measurements. Where 17 of our saddles' energies from the gas were set against experiments, mostly for small molecules on silicon and metals, r²SCAN+rVV10 was off by 0.38 eV on average (70% of their mean size), and too low in 16. On the same structures the error was 0.30 eV (55%) in rev-vdW-DF2, 0.28 eV (51%) in RPBE. These checks, and any counts of repeated searches, are from calculations in our DFT code, another code. On our DFT code's structures for 81 cases, VASP's barriers and energies differed from that code's by a mean 0.016 eV in r²SCAN+rVV10 (1.4% of their mean size), by 0.009 eV or less in HSE06-D3(BJ) and RPBE (under 1%), and by 0.031 eV in rev-vdW-DF2 (3%). In the 38 quickest of 64 cases that were repeated whole, r²SCAN+rVV10's values differed by a median 0.013 eV (1%). But three of those searches ended with another path or site, and had values up to fourfold, or 1.5 eV, apart. RPBE has no dispersion term, so can put a state that dispersion binds, as it does a large adsorbed molecule, far too high. The methods' agreement is therefore also counted without it. A value “on a cluster” is a hybrid's on the slab, corrected to the named method on a cluster that is cut from it, and so isn't independent of that hybrid's."}, {"for": ["AlN(10-10), with one NH₂ on each top Al and one H on each top N", "GaN(10-10), with one NH₂ on each top Ga and one H on each top N", "hydroxylated MgO(111), with 13.1 bridging OH per nm²", "hydroxylated monoclinic ZrO₂(001), with 7.5 bridging OH per nm²"], "about": "Plane-wave PAW DFT on slabs in VASP 6.6.1, with no zero-point terms. A learned potential proposed the structures, r²SCAN+rVV10 converged them, and any other method is a single point on those. This sort of step missed our check against measurements. Against 4 measured apparent activation energies, of silanes with silica's OH and of water with Al–CH₃, with zero-point terms added, r²SCAN+rVV10 was off by 0.27 eV on average (31% of their mean size), and too low in 2. On the same structures the error was 0.26 eV (30%) in HSE06-D3(BJ), 0.28 eV (33%) in rev-vdW-DF2, 0.48 eV (56%) in RPBE. Of 5 differences over 0.3 eV between those cases, r²SCAN+rVV10 had the right sign in 3, and was off by 0.45 eV (55%) on average. One reference was measured in supercritical CO₂, and one is our slope through two measured rates. No barrier of a metal precursor, or on a nitride, was checked. As a rough test of energies, one molecule's ligand exchanges in r²SCAN+rVV10 released this share of a whole cycle's measured heat, which includes the film's condensation: 72% for Al₂O₃. These checks, and any counts of repeated searches, are from calculations in our DFT code, another code. On our DFT code's structures for 81 cases, VASP's barriers and energies differed from that code's by a mean 0.016 eV in r²SCAN+rVV10 (1.4% of their mean size), by 0.009 eV or less in HSE06-D3(BJ) and RPBE (under 1%), and by 0.031 eV in rev-vdW-DF2 (3%). In the 38 quickest of 64 cases that were repeated whole, r²SCAN+rVV10's values differed by a median 0.013 eV (1%). But three of those searches ended with another path or site, and had values up to fourfold, or 1.5 eV, apart. RPBE has no dispersion term, so can put a state that dispersion binds, as it does a large adsorbed molecule, far too high. The methods' agreement is therefore also counted without it."}, {"for": ["Si(100)-(2×1), with one NH₂ and one H on each dimer, and every NH₂ on the same side of the row", "Si(100)-(2×1), with one OH and one H on each dimer, and every OH on the same side of the row", "Si(111), with one OH on each top Si atom", "amorphous Si₃N₄ with 4.3 NH₂ and 4.3 NH per nm²", "β-Si₃N₄(10-10) with 4.5 NH₂ and 4.5 NH per nm²"], "about": "Plane-wave PAW DFT on slabs in VASP 6.6.1, with no zero-point terms. A learned potential proposed the structures, r²SCAN+rVV10 converged them, and any other method is a single point on those. This sort of step missed our check against measurements. Against 4 measured apparent activation energies, of silanes with silica's OH and of water with Al–CH₃, with zero-point terms added, r²SCAN+rVV10 was off by 0.27 eV on average (31% of their mean size), and too low in 2. On the same structures the error was 0.26 eV (30%) in HSE06-D3(BJ), 0.28 eV (33%) in rev-vdW-DF2, 0.48 eV (56%) in RPBE. Of 5 differences over 0.3 eV between those cases, r²SCAN+rVV10 had the right sign in 3, and was off by 0.45 eV (55%) on average. One reference was measured in supercritical CO₂, and one is our slope through two measured rates. No barrier of a metal precursor, or on a nitride, was checked. As a rough test of energies, one molecule's ligand exchanges in r²SCAN+rVV10 released this share of a whole cycle's measured heat, which includes the film's condensation: 72% for Al₂O₃. These checks, and any counts of repeated searches, are from calculations in our DFT code, another code. On our DFT code's structures for 81 cases, VASP's barriers and energies differed from that code's by a mean 0.016 eV in r²SCAN+rVV10 (1.4% of their mean size), by 0.009 eV or less in HSE06-D3(BJ) and RPBE (under 1%), and by 0.031 eV in rev-vdW-DF2 (3%). In the 38 quickest of 64 cases that were repeated whole, r²SCAN+rVV10's values differed by a median 0.013 eV (1%). But three of those searches ended with another path or site, and had values up to fourfold, or 1.5 eV, apart. RPBE has no dispersion term, so can put a state that dispersion binds, as it does a large adsorbed molecule, far too high. The methods' agreement is therefore also counted without it. A value “on a cluster” is a hybrid's on the slab, corrected to the named method on a cluster that is cut from it, and so isn't independent of that hybrid's."}, {"for": ["Si(111), with one H on each top Si atom"], "about": "Plane-wave PAW DFT on slabs in VASP 6.6.1, with no zero-point terms. A learned potential proposed the structures, r²SCAN+rVV10 converged them, and any other method is a single point on those. This sort of step hasn't been checked against measurements. Where 17 of our saddles' energies from the gas were set against experiments, mostly for small molecules on silicon and metals, r²SCAN+rVV10 was off by 0.38 eV on average (70% of their mean size), and too low in 16. On the same structures the error was 0.30 eV (55%) in rev-vdW-DF2, 0.28 eV (51%) in RPBE. These checks, and any counts of repeated searches, are from calculations in our DFT code, another code. On our DFT code's structures for 81 cases, VASP's barriers and energies differed from that code's by a mean 0.016 eV in r²SCAN+rVV10 (1.4% of their mean size), by 0.009 eV or less in HSE06-D3(BJ) and RPBE (under 1%), and by 0.031 eV in rev-vdW-DF2 (3%). In the 38 quickest of 64 cases that were repeated whole, r²SCAN+rVV10's values differed by a median 0.013 eV (1%). But three of those searches ended with another path or site, and had values up to fourfold, or 1.5 eV, apart. RPBE has no dispersion term, so can put a state that dispersion binds, as it does a large adsorbed molecule, far too high. The methods' agreement is therefore also counted without it."}], "members": [{"member": "4H-SiC(0001), with one H on each top Si atom", "note": "Its own record lists a doubt.", "r²SCAN+rVV10": -0.56, "HSE06-D3(BJ)": -0.77, "rev-vdW-DF2": -0.57, "RPBE": 0.29, "ωB97M-V on a cluster": -0.75}, {"member": "AlN(10-10), with one NH₂ on each top Al and one H on each top N", "note": "Its own record lists a doubt. Its largest rise ends at a product far above its lowest.", "r²SCAN+rVV10": -0.9, "HSE06-D3(BJ)": -0.97, "rev-vdW-DF2": -0.76, "RPBE": 0.64}, {"member": "GaN(10-10), with one NH₂ on each top Ga and one H on each top N", "note": "Its own record lists a doubt.", "r²SCAN+rVV10": -0.91, "HSE06-D3(BJ)": -0.9, "rev-vdW-DF2": -0.65, "RPBE": 1.37}, {"member": "Si(100)-(2×1), with one NH₂ and one H on each dimer, and every NH₂ on the same side of the row", "r²SCAN+rVV10": -0.73, "HSE06-D3(BJ)": -0.75, "rev-vdW-DF2": -0.66, "RPBE": 0.54, "ωB97M-V on a cluster": -0.73}, {"member": "Si(100)-(2×1), with one OH and one H on each dimer, and every OH on the same side of the row", "r²SCAN+rVV10": -1.01, "HSE06-D3(BJ)": -0.94, "rev-vdW-DF2": -0.91, "RPBE": 0.95, "ωB97M-V on a cluster": -0.95}, {"member": "Si(111), with one H on each top Si atom", "r²SCAN+rVV10": -0.57, "HSE06-D3(BJ)": -0.69, "rev-vdW-DF2": -0.57, "RPBE": 0.55}, {"member": "Si(111), with one OH on each top Si atom", "note": "Its own record lists a doubt. Its barrier is out of a deeper well, in which a bond has already changed.", "r²SCAN+rVV10": -0.84, "HSE06-D3(BJ)": -0.78, "rev-vdW-DF2": -0.78, "RPBE": 0.58, "ωB97M-V on a cluster": -0.74}, {"member": "amorphous Si₃N₄ with 4.3 NH₂ and 4.3 NH per nm²", "note": "It lies at whichever site of one amorphous patch its own search chose, so a difference from another member can be that of their sites.", "r²SCAN+rVV10": -0.96, "HSE06-D3(BJ)": -1.07, "rev-vdW-DF2": -0.87, "RPBE": 0.49, "ωB97M-V on a cluster": -1.07}, {"member": "hydroxylated MgO(111), with 13.1 bridging OH per nm²", "note": "Its own record lists a doubt.", "r²SCAN+rVV10": -0.85, "HSE06-D3(BJ)": -1.1, "rev-vdW-DF2": -0.72, "RPBE": 0.66}, {"member": "hydroxylated monoclinic ZrO₂(001), with 7.5 bridging OH per nm²", "note": "Its own record lists a doubt. Its largest rise ends at a product far above its lowest.", "r²SCAN+rVV10": -1.54, "HSE06-D3(BJ)": -1.62, "rev-vdW-DF2": -1.19, "RPBE": 1.84}, {"member": "β-Si₃N₄(10-10) with 4.5 NH₂ and 4.5 NH per nm²", "note": "Its own record lists a doubt.", "r²SCAN+rVV10": -0.89, "HSE06-D3(BJ)": -0.97, "rev-vdW-DF2": -0.79, "RPBE": 0.5, "ωB97M-V on a cluster": -0.95}], "agreement": {"margin": 0.03, "all methods but RPBE and ωB97M-V on a cluster": {"on_each_member's_sign": {"agree": 11, "disagree": 0}, "on_each_pair's_order": {"agree": 35, "disagree": 7, "too_close_to_tell": 13}}, "all methods": {"on_each_member's_sign": {"agree": 0, "disagree": 11}, "on_each_pair's_order": {"agree": 8, "disagree": 38, "too_close_to_tell": 9}}, "HSE06-D3(BJ) against r²SCAN+rVV10": {"on_each_member's_sign": {"agree": 11, "disagree": 0}, "on_each_pair's_order": {"agree": 39, "disagree": 5, "too_close_to_tell": 11}, "mean_difference": -0.0727, "mean_absolute_difference_as_percent_of_the_mean_size": 11.1, "mean_absolute_difference_in_changes_between_members_as_percent_of_their_mean_size": 43.2}, "rev-vdW-DF2 against r²SCAN+rVV10": {"on_each_member's_sign": {"agree": 11, "disagree": 0}, "on_each_pair's_order": {"agree": 45, "disagree": 2, "too_close_to_tell": 8}, "mean_difference": 0.117, "mean_absolute_difference_as_percent_of_the_mean_size": 13.4, "mean_absolute_difference_in_changes_between_members_as_percent_of_their_mean_size": 42.6}, "RPBE against r²SCAN+rVV10": {"on_each_member's_sign": {"agree": 0, "disagree": 11}, "on_each_pair's_order": {"agree": 11, "disagree": 35, "too_close_to_tell": 9}, "mean_difference": 1.65, "mean_absolute_difference_as_percent_of_the_mean_size": 186.2, "mean_absolute_difference_in_changes_between_members_as_percent_of_their_mean_size": 261.9}, "ωB97M-V on a cluster against r²SCAN+rVV10": {"on_each_member's_sign": {"agree": 6, "disagree": 0}, "on_each_pair's_order": {"agree": 10, "disagree": 1, "too_close_to_tell": 4}, "mean_difference": -0.0333, "mean_absolute_difference_as_percent_of_the_mean_size": 10.4, "mean_absolute_difference_in_changes_between_members_as_percent_of_their_mean_size": 67.6}}}, {"quantity": "the reaction energy, in eV", "methods_and_checks": [{"for": ["4H-SiC(0001), with one H on each top Si atom"], "about": "Plane-wave PAW DFT on slabs in VASP 6.6.1, with no zero-point terms. A learned potential proposed the structures, r²SCAN+rVV10 converged them, and any other method is a single point on those. This sort of step hasn't been checked against measurements. Where 17 of our saddles' energies from the gas were set against experiments, mostly for small molecules on silicon and metals, r²SCAN+rVV10 was off by 0.38 eV on average (70% of their mean size), and too low in 16. On the same structures the error was 0.30 eV (55%) in rev-vdW-DF2, 0.28 eV (51%) in RPBE. These checks, and any counts of repeated searches, are from calculations in our DFT code, another code. On our DFT code's structures for 81 cases, VASP's barriers and energies differed from that code's by a mean 0.016 eV in r²SCAN+rVV10 (1.4% of their mean size), by 0.009 eV or less in HSE06-D3(BJ) and RPBE (under 1%), and by 0.031 eV in rev-vdW-DF2 (3%). In the 38 quickest of 64 cases that were repeated whole, r²SCAN+rVV10's values differed by a median 0.013 eV (1%). But three of those searches ended with another path or site, and had values up to fourfold, or 1.5 eV, apart. RPBE has no dispersion term, so can put a state that dispersion binds, as it does a large adsorbed molecule, far too high. The methods' agreement is therefore also counted without it. A value “on a cluster” is a hybrid's on the slab, corrected to the named method on a cluster that is cut from it, and so isn't independent of that hybrid's."}, {"for": ["AlN(10-10), with one NH₂ on each top Al and one H on each top N", "GaN(10-10), with one NH₂ on each top Ga and one H on each top N", "hydroxylated MgO(111), with 13.1 bridging OH per nm²", "hydroxylated monoclinic ZrO₂(001), with 7.5 bridging OH per nm²"], "about": "Plane-wave PAW DFT on slabs in VASP 6.6.1, with no zero-point terms. A learned potential proposed the structures, r²SCAN+rVV10 converged them, and any other method is a single point on those. This sort of step missed our check against measurements. Against 4 measured apparent activation energies, of silanes with silica's OH and of water with Al–CH₃, with zero-point terms added, r²SCAN+rVV10 was off by 0.27 eV on average (31% of their mean size), and too low in 2. On the same structures the error was 0.26 eV (30%) in HSE06-D3(BJ), 0.28 eV (33%) in rev-vdW-DF2, 0.48 eV (56%) in RPBE. Of 5 differences over 0.3 eV between those cases, r²SCAN+rVV10 had the right sign in 3, and was off by 0.45 eV (55%) on average. One reference was measured in supercritical CO₂, and one is our slope through two measured rates. No barrier of a metal precursor, or on a nitride, was checked. As a rough test of energies, one molecule's ligand exchanges in r²SCAN+rVV10 released this share of a whole cycle's measured heat, which includes the film's condensation: 72% for Al₂O₃. These checks, and any counts of repeated searches, are from calculations in our DFT code, another code. On our DFT code's structures for 81 cases, VASP's barriers and energies differed from that code's by a mean 0.016 eV in r²SCAN+rVV10 (1.4% of their mean size), by 0.009 eV or less in HSE06-D3(BJ) and RPBE (under 1%), and by 0.031 eV in rev-vdW-DF2 (3%). In the 38 quickest of 64 cases that were repeated whole, r²SCAN+rVV10's values differed by a median 0.013 eV (1%). But three of those searches ended with another path or site, and had values up to fourfold, or 1.5 eV, apart. RPBE has no dispersion term, so can put a state that dispersion binds, as it does a large adsorbed molecule, far too high. The methods' agreement is therefore also counted without it."}, {"for": ["Si(100)-(2×1), with one NH₂ and one H on each dimer, and every NH₂ on the same side of the row", "Si(100)-(2×1), with one OH and one H on each dimer, and every OH on the same side of the row", "Si(111), with one OH on each top Si atom", "amorphous Si₃N₄ with 4.3 NH₂ and 4.3 NH per nm²", "β-Si₃N₄(10-10) with 4.5 NH₂ and 4.5 NH per nm²"], "about": "Plane-wave PAW DFT on slabs in VASP 6.6.1, with no zero-point terms. A learned potential proposed the structures, r²SCAN+rVV10 converged them, and any other method is a single point on those. This sort of step missed our check against measurements. Against 4 measured apparent activation energies, of silanes with silica's OH and of water with Al–CH₃, with zero-point terms added, r²SCAN+rVV10 was off by 0.27 eV on average (31% of their mean size), and too low in 2. On the same structures the error was 0.26 eV (30%) in HSE06-D3(BJ), 0.28 eV (33%) in rev-vdW-DF2, 0.48 eV (56%) in RPBE. Of 5 differences over 0.3 eV between those cases, r²SCAN+rVV10 had the right sign in 3, and was off by 0.45 eV (55%) on average. One reference was measured in supercritical CO₂, and one is our slope through two measured rates. No barrier of a metal precursor, or on a nitride, was checked. As a rough test of energies, one molecule's ligand exchanges in r²SCAN+rVV10 released this share of a whole cycle's measured heat, which includes the film's condensation: 72% for Al₂O₃. These checks, and any counts of repeated searches, are from calculations in our DFT code, another code. On our DFT code's structures for 81 cases, VASP's barriers and energies differed from that code's by a mean 0.016 eV in r²SCAN+rVV10 (1.4% of their mean size), by 0.009 eV or less in HSE06-D3(BJ) and RPBE (under 1%), and by 0.031 eV in rev-vdW-DF2 (3%). In the 38 quickest of 64 cases that were repeated whole, r²SCAN+rVV10's values differed by a median 0.013 eV (1%). But three of those searches ended with another path or site, and had values up to fourfold, or 1.5 eV, apart. RPBE has no dispersion term, so can put a state that dispersion binds, as it does a large adsorbed molecule, far too high. The methods' agreement is therefore also counted without it. A value “on a cluster” is a hybrid's on the slab, corrected to the named method on a cluster that is cut from it, and so isn't independent of that hybrid's."}, {"for": ["Si(110), with one H on each top Si atom", "Si(111), with one H on each top Si atom"], "about": "Plane-wave PAW DFT on slabs in VASP 6.6.1, with no zero-point terms. A learned potential proposed the structures, r²SCAN+rVV10 converged them, and any other method is a single point on those. This sort of step hasn't been checked against measurements. Where 17 of our saddles' energies from the gas were set against experiments, mostly for small molecules on silicon and metals, r²SCAN+rVV10 was off by 0.38 eV on average (70% of their mean size), and too low in 16. On the same structures the error was 0.30 eV (55%) in rev-vdW-DF2, 0.28 eV (51%) in RPBE. These checks, and any counts of repeated searches, are from calculations in our DFT code, another code. On our DFT code's structures for 81 cases, VASP's barriers and energies differed from that code's by a mean 0.016 eV in r²SCAN+rVV10 (1.4% of their mean size), by 0.009 eV or less in HSE06-D3(BJ) and RPBE (under 1%), and by 0.031 eV in rev-vdW-DF2 (3%). In the 38 quickest of 64 cases that were repeated whole, r²SCAN+rVV10's values differed by a median 0.013 eV (1%). But three of those searches ended with another path or site, and had values up to fourfold, or 1.5 eV, apart. RPBE has no dispersion term, so can put a state that dispersion binds, as it does a large adsorbed molecule, far too high. The methods' agreement is therefore also counted without it."}], "members": [{"member": "4H-SiC(0001), with one H on each top Si atom", "note": "Its own record lists a doubt.", "r²SCAN+rVV10": 0.65, "HSE06-D3(BJ)": 0.25, "rev-vdW-DF2": 0.59, "RPBE": 1.63, "ωB97M-V on a cluster": 0.4}, {"member": "AlN(10-10), with one NH₂ on each top Al and one H on each top N", "note": "Its own record lists a doubt. Its largest rise ends at a product far above its lowest.", "r²SCAN+rVV10": -0.48, "HSE06-D3(BJ)": -0.64, "rev-vdW-DF2": -0.32, "RPBE": 0.75}, {"member": "GaN(10-10), with one NH₂ on each top Ga and one H on each top N", "note": "Its own record lists a doubt.", "r²SCAN+rVV10": -0.52, "HSE06-D3(BJ)": -0.67, "rev-vdW-DF2": -0.33, "RPBE": 0.73}, {"member": "Si(100)-(2×1), with one NH₂ and one H on each dimer, and every NH₂ on the same side of the row", "r²SCAN+rVV10": -0.55, "HSE06-D3(BJ)": -0.67, "rev-vdW-DF2": -0.5, "RPBE": 0.25, "ωB97M-V on a cluster": -0.65}, {"member": "Si(100)-(2×1), with one OH and one H on each dimer, and every OH on the same side of the row", "r²SCAN+rVV10": -1.54, "HSE06-D3(BJ)": -1.65, "rev-vdW-DF2": -1.47, "RPBE": -0.72}, {"member": "Si(110), with one H on each top Si atom", "r²SCAN+rVV10": 0.13, "HSE06-D3(BJ)": -0.13, "rev-vdW-DF2": 0.09, "RPBE": 0.97}, {"member": "Si(111), with one H on each top Si atom", "r²SCAN+rVV10": 0.03, "HSE06-D3(BJ)": -0.26, "rev-vdW-DF2": -0.03, "RPBE": 0.87}, {"member": "Si(111), with one OH on each top Si atom", "note": "Its own record lists a doubt. Its barrier is out of a deeper well, in which a bond has already changed.", "r²SCAN+rVV10": -1.46, "HSE06-D3(BJ)": -1.48, "rev-vdW-DF2": -1.36, "RPBE": -0.25}, {"member": "amorphous Si₃N₄ with 4.3 NH₂ and 4.3 NH per nm²", "note": "It lies at whichever site of one amorphous patch its own search chose, so a difference from another member can be that of their sites.", "r²SCAN+rVV10": -0.94, "HSE06-D3(BJ)": -1.16, "rev-vdW-DF2": -0.83, "RPBE": 0.25}, {"member": "hydroxylated MgO(111), with 13.1 bridging OH per nm²", "note": "Its own record lists a doubt. In RPBE another of its products lies lower.", "r²SCAN+rVV10": -1.22, "HSE06-D3(BJ)": -1.49, "rev-vdW-DF2": -1.01, "RPBE": 0.73}, {"member": "hydroxylated monoclinic ZrO₂(001), with 7.5 bridging OH per nm²", "note": "Its own record lists a doubt. Its largest rise ends at a product far above its lowest.", "r²SCAN+rVV10": -2.18, "HSE06-D3(BJ)": -2.32, "rev-vdW-DF2": -1.82, "RPBE": 0.31}, {"member": "β-Si₃N₄(10-10) with 4.5 NH₂ and 4.5 NH per nm²", "note": "Its own record lists a doubt.", "r²SCAN+rVV10": -0.58, "HSE06-D3(BJ)": -0.73, "rev-vdW-DF2": -0.48, "RPBE": 0.35, "ωB97M-V on a cluster": -0.75}], "agreement": {"margin": 0.03, "all methods but RPBE and ωB97M-V on a cluster": {"on_each_member's_sign": {"agree": 10, "disagree": 1, "too_close_to_tell": 1}, "on_each_pair's_order": {"agree": 61, "disagree": 0, "too_close_to_tell": 5}}, "all methods": {"on_each_member's_sign": {"agree": 3, "disagree": 9}, "on_each_pair's_order": {"agree": 51, "disagree": 8, "too_close_to_tell": 7}}, "HSE06-D3(BJ) against r²SCAN+rVV10": {"on_each_member's_sign": {"agree": 10, "disagree": 1, "too_close_to_tell": 1}, "on_each_pair's_order": {"agree": 61, "disagree": 0, "too_close_to_tell": 5}, "mean_difference": -0.191, "mean_absolute_difference_as_percent_of_the_mean_size": 22.3, "mean_absolute_difference_in_changes_between_members_as_percent_of_their_mean_size": 12.5}, "rev-vdW-DF2 against r²SCAN+rVV10": {"on_each_member's_sign": {"agree": 11, "disagree": 0, "too_close_to_tell": 1}, "on_each_pair's_order": {"agree": 63, "disagree": 0, "too_close_to_tell": 3}, "mean_difference": 0.0992, "mean_absolute_difference_as_percent_of_the_mean_size": 14.7, "mean_absolute_difference_in_changes_between_members_as_percent_of_their_mean_size": 15.2}, "RPBE against r²SCAN+rVV10": {"on_each_member's_sign": {"agree": 4, "disagree": 7, "too_close_to_tell": 1}, "on_each_pair's_order": {"agree": 53, "disagree": 7, "too_close_to_tell": 6}, "mean_difference": 1.21, "mean_absolute_difference_as_percent_of_the_mean_size": 141.3, "mean_absolute_difference_in_changes_between_members_as_percent_of_their_mean_size": 56.2}, "ωB97M-V on a cluster against r²SCAN+rVV10": {"on_each_member's_sign": {"agree": 3, "disagree": 0}, "on_each_pair's_order": {"agree": 2, "disagree": 0, "too_close_to_tell": 1}, "mean_difference": -0.173, "mean_absolute_difference_as_percent_of_the_mean_size": 29.2, "mean_absolute_difference_in_changes_between_members_as_percent_of_their_mean_size": 12.2}}}]}